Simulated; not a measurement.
{"title": "A matched pair for the selective deposition of HfO₂: Hf(NMe₂)₄, with aniline as the inhibitor, on CoSi₂(111) and on HfO₂", "precursor": "Hf(NMe₂)₄ [tetrakis(dimethylamido)hafnium]", "inhibitor": "aniline", "co-reactant": "H₂O [water]", "series": ["Selective deposition: Hf(NMe₂)₄ [tetrakis(dimethylamido)hafnium], after aniline, on two surfaces. The first is each member in turn, and the second is amorphous HfO₂ with 6.7 OH per nm²"], "method": "Plane-wave PAW DFT, on periodic slabs. Learned potentials quenched any glass and proposed the poses and paths, and r²SCAN+rVV10 refined the lowest, so it gives the structures, bond lengths and charges. The other functionals' energies are single points on those structures, with hybrids only where the slab has a gap. A lower pose or path may exist, and only a few sorts of first reaction were searched. On a layer those were up to three sorts at what is left of the surface, and one attack on the inhibitor.", "known_errors": "Such calculations failed our test of whether they predict a measured selectivity. A kinetic rule, which we fixed beforehand, turned their energies into a call of growth on one surface, on the other, or with no selectivity. It was right for 22 of 50 published cases (44%), where always saying “no selectivity” is right for 25. Of the 25 selective cases it got 6 and had 3 backwards, and it called 9 of the other 25 selective. Where all the functionals agreed it was right for 19 of 38. On 24 further cases it got 11, as does that same guess. This tests the slabs, the energies and that rule together, and says nothing of any one energy's accuracy. The simpler comparisons of rates that are given here weren't tested themselves, and neither they nor the methods' agreement should be read as a forecast of whether or where a film grows. Each surface is one small, ideal patch, which is taken to stay as it is. A rate is that of the most reactive site that was found, however scarce, so a face with few such sites can seem as reactive as one with many. Steps, grain boundaries, dirt, later reactions, the precursor's decomposition in the gas and the growth of nuclei are left out, so a ratio of first steps' rates isn't a film's selectivity. This method's transition states missed our check against measurements: r²SCAN+rVV10 put 18 of 19, mostly of small molecules on silicon and metals, lower against the gas than experiments do, and was off by 0.38 eV on average (76% of their mean size, or 3.7 decades in a rate at 250 °C), and rev-vdW-DF2 by 0.30 eV (59%). A second check judged r²SCAN+rVV10's mean errors by pass marks that we fixed beforehand. Its measurements are mostly of small molecules, and its desorptions mostly of weakly bound ones, near 200 K. The 55 free-energy barriers to desorption from metals were 22% off, mostly too high, which passes, but is no better than guessing one value for all (rev-vdW-DF2 was 30% off, mostly too low, and misses). Without Au and Ag r²SCAN+rVV10's error is 32%, which would miss. The 31 on bare oxides and graphite were 18% off, which passes (rev-vdW-DF2 was 29% off, and misses). The 20 prefactors of desorption were 1.5 decades off, mostly too high, which only just passes, but is no better than guessing one value for all. The 16 free-energy barriers to a first reaction on metals were 26% off, mostly too low, which misses (rev-vdW-DF2 was 26% off, mostly too low, and misses). The 14 free-energy barriers to a layer's decomposition on metals were 51% off, mostly too high, which misses, and is no better than guessing one value for all (rev-vdW-DF2 was 50% off, and misses). The worst was four times too high, in a perfect layer that left its fragments no free site, and 3 more layers gave no value. The 10 chances that a precursor reacts at a collision were 4.2 decades off, too high in 8, which misses, and is no better than guessing one value for all (rev-vdW-DF2 was 4.0 decades off, too high in 8, and misses). About half of those references are our estimates from the dose that saturates a face, whereas the calculation is for its best site. The 12 chances that H₂ or CH₄ reacts at a collision with a metal were 1.6 decades off, too high in 12, which passes (rev-vdW-DF2 was 1.0 decades off, too high in 10, and passes). The 43 full layers' densities were 27% off, which misses. On metals the outcome was right for 42 of 43 molecules that react on heating, and 18 of 27 that leave whole, which misses. Another 5 of its slowest cases hadn't ended. No rate was checked for a precursor of Mo, Ru or Hf, on a native oxide, or for any precursor on a layer.", "definitions": "Energies are electronic ones, in eV, with no zero-point term. A binding energy, a top and a reaction energy count from the surface and the molecule apart, and are negative where they lie lower. A reaction's top is its highest saddle, or what stands in for one, and its products may lie higher still. Its barrier is that top above the whole molecule's bound state, as it's given. No barrier was searched between that state and the gas or a path's start, so the desorption barrier is taken as the binding's size. A reaction's values are those of the site where its path was followed, and its product may lie lower at another. A table of the fastest reaction's rates takes each method's own fastest at each temperature. But on a layer each reaction's way in from the gas was followed too, and gives the top where it's the harder step. A layer's loss counts from the intact layer, with any co-reactant apart. It's that of one of the better-held molecules, so a weaker one may go sooner, and the last ones later. A method that has no value for it is given r²SCAN+rVV10's in the fates. Those and the uptakes are a freshly dosed layer's, before any co-reactant. A star marks what is bound to the surface, and ·H a molecule or ligand that has taken up a hydrogen.", "rates": {"about": "Rates are by transition-state theory, from each named method's energies on r²SCAN+rVV10's structures, with a value for each temperature. The spread is the range of the methods' logarithms. rev-vdW-DF2 and optB88-vdW are close kin, so their agreement shows little. Gases are ideal, with their translation, rigid rotation, symmetry number and spin. Calculated vibrations are r²SCAN+rVV10's harmonic ones, of the whole molecule and of the surface's light atoms that it engages. A small imaginary one counts as real, and any under 50 cm⁻¹ is raised to that. Estimated vibrations come from a rule of ours, which turns a gas's rigid motions into soft vibrations and is fitted to calculated ones, so their prefactors are only typical ones. On 919 calculated states, most of them outside that fit, it misses the free energy's thermal part by 12% on average (about 13-fold in a rate at 280 °C), and by far more with bulky ligands, so it's shifted to match a like calculated state where there is one. For a bulky precursor that is bonded or reacting on an insulator's layer, that shift instead comes from fits of ours to how tightly its structure is held, made on about 4,000 calculated states. With each face left out in turn, they miss those states' thermal part by 5% on average (about threefold in a rate at 250 °C). They're less sure in the most crowded states, and at a top that is no saddle. On a conductor's layer the same fits are used, and are less sure, since they were made on insulators. They're corrected there by half of their mean miss on the clean face, for that precursor or else for others. Every site is taken to cover 0.2 nm², to match the calculated one, to ignore its neighbours and to trap each molecule that strikes it while it's empty. Desorption follows from that by detailed balance. “At once” marks a constant over kT/h, about 10¹³ s⁻¹, where this theory fails and no spread is given. A reaction's rate is how fast an unreacted site is converted for good, if that were its only reaction. A product can fall back until its by-product leaves, or until a further step uses it up, which is assumed to take a second. Only the time that a site spends unreacted is counted, so a rate can exceed that step's. A layer's group that leaves as a molecule counts as lost only once it's in the gas. An H atom that splits off an arriving molecule on a metal is assumed not to return. The rate includes the wait for a molecule, so it can't exceed the collisions, and methods that all reach that limit may still differ on the barrier. Tunnelling, other conformers and a weakly bound molecule's free gliding are left out, so the spread isn't the whole error. These are single steps on an ideal face, and not rates of growth.", "celsius": [150, 250, 350], "pressures_Pa": {"inhibitor": 100, "co-reactant": 100}}, "surfaces": {"CoSi₂(111)": {"is": "bare CoSi₂(111), ending in a Si–Co–Si trilayer", "work_function_eV": {"r²SCAN+rVV10": 5.33}}, "HfO₂": {"is": "amorphous HfO₂ with 6.7 OH per nm²", "note": "This is one patch of 1.2 nm² of one glass, whose sites differ from each other and from other patches'.", "slab's_band_edges_from_the_vacuum_eV": {"r²SCAN+rVV10": {"highest_filled": -5.69}, "HSE06-D3(BJ)": {"highest_filled": -6.39, "lowest_empty": -1.07}}}}, "precursor_on_the_clean_surfaces": {"CoSi₂(111)": {"cell": "1.10 nm², 81 atoms before the gas, 3×3 k-points and 510 eV", "whole_molecule": {"held_by": "3 bonds between its N and the face's Si and 4 bonds between its Hf and the face's Si", "shortest_distances_Å": {"its N to the face's Si": 1.87, "its Hf to the face's Si": 2.85}, "its_most_stretched_bond": "Hf–N, by 13%", "bader_charge_of_the_bound_molecule_e": -0.68, "binding_energy_eV": {"r²SCAN+rVV10": -3.89, "rev-vdW-DF2": -3.15, "optB88-vdW": -3.08, "spread": "0.81 eV (21%)"}, "vibrations": "calculated", "desorption": {"log10_rate_constant_per_second": {"r²SCAN+rVV10": [-19.0, -10.6, -4.9], "rev-vdW-DF2": [-10.3, -3.5, 1.0], "optB88-vdW": [-9.4, -2.8, 1.6], "spread": [9.6, 7.8, 6.5]}}}, "fastest_reaction_by_r²SCAN+rVV10_at_250_C": {"equation": "Hf(NMe₂)₄ → C₈H₂₃HfN₄* + H*, by C–H scission", "doubts": ["Some of these results are doubtful; see the notes after them."], "sort": "scission of one of its C–H bonds", "lengths_at_its_top_Å": {"C–H, parting": 1.53}, "bader_charge_of_the_gas's_atoms_at_its_end_e": -1.36, "reaction_energy_eV": {"r²SCAN+rVV10": -2.96, "rev-vdW-DF2": -2.23, "optB88-vdW": -2.18, "spread": "0.78 eV (26%)"}, "vibrations": "calculated", "notes_on_the_results": {"doubts": ["By r²SCAN+rVV10 at 250 °C its H could return within a second, so its rate holds only if that H is carried off."]}}, "other_reactions": [{"equation": "Hf(NMe₂)₄ → Hf(NMe₂)₃* + NMe₂*", "doubts": ["Some of these results are doubtful; see the notes after them."], "r²SCAN+rVV10": {"reaction_energy_eV": -3.67}, "notes_on_the_results": {"doubts": ["At 250 °C its product mostly falls back.", "On its path the molecule comes near its periodic image, so the values include that contact."]}}]}, "HfO₂": {"cell": "1.19 nm², 105 atoms before the gas, 1×1 k-points and 540 eV", "doubts": ["Some of these results are doubtful; see the notes after them."], "whole_molecule": {"held_by": "1 bond between its Hf and the face's O, 1 bond between its N and the face's Hf and 1 hydrogen bond between its N and the face's H", "shortest_distances_Å": {"its Hf to the face's O": 2.13, "its N to the face's Hf": 2.33, "its N to the face's H": 1.88}, "its_most_stretched_bond": "Hf–N, by 11%", "bader_charge_of_the_bound_molecule_e": 0.07, "binding_energy_eV": {"r²SCAN+rVV10": -2.19, "rev-vdW-DF2": -1.83, "optB88-vdW": -2.14, "HSE06-D3(BJ)": -2.18, "ωB97M-V": -2.24, "spread": "0.41 eV (19%)"}, "vibrations": "calculated", "desorption": {"log10_rate_constant_per_second": {"r²SCAN+rVV10": [-2.5, 2.2, 5.5], "rev-vdW-DF2": [5.7, 8.3], "optB88-vdW": [-1.9, 2.7, 5.9], "HSE06-D3(BJ)": [-2.4, 2.3, 5.5], "ωB97M-V": [-3.2, 5.0]}}}, "fastest_reaction_by_r²SCAN+rVV10_at_250_C": {"equation": "O–H* + Hf(NMe₂)₄ → O–Hf(NMe₂)₃* + HNMe₂", "doubts": ["Some of these results are doubtful; see the notes after them."], "sort": "exchange of its NMe₂ with the face's O–H", "lengths_at_its_top_Å": {"O–H, parting": 1.1, "Hf–O, forming": 2.56}, "desorption_barrier_of_the_by_product_eV": {"r²SCAN+rVV10": 1.08, "rev-vdW-DF2": 0.94, "optB88-vdW": 1.08, "HSE06-D3(BJ)": 0.92, "ωB97M-V": 1.17, "spread": "0.25 eV (23%)"}, "vibrations": "calculated and estimated", "notes_on_the_results": {"doubts": ["Another proposed path, which might be lower, came to nothing in DFT."]}}, "other_reactions": [{"equation": "Hf(NMe₂)₄ → HfC₈H₂₄N₄(H)*, with what it took from the face in brackets", "no_result": "DFT followed it, but its top, its product or its rate was unsound, so its values are left out. As calculated it wasn't clearly faster than those that are given, though it might be."}, {"equation": "Hf(NMe₂)₄ → Hf(NMe₂)₃* + NMe₂*", "no_result": "DFT followed it, but its top, its product or its rate was unsound, so its values are left out. As calculated it wasn't clearly faster than those that are given, though it might be."}], "notes_on_the_results": {"doubts": ["The face has rearranged under the bound molecule, in that 1 of its Hf–O bonds parted. The binding includes that, and no barrier to it was searched for."]}}}, "inhibitor_on_the_clean_surfaces": {"CoSi₂(111)": {"cell": "1.10 nm², 81 atoms before the gas, 3×3 k-points and 510 eV", "whole_molecule": {"held_by": "1 bond between its N and the face's Si", "shortest_distances_Å": {"its N to the face's Si": 1.99}, "its_most_stretched_bond": "N–C, by 5%", "bader_charge_of_the_bound_molecule_e": 0.0, "binding_energy_eV": {"rev-vdW-DF2": -1.04, "optB88-vdW": -1.08}, "vibrations": "calculated", "desorption": {"log10_prefactor_per_second_at_250_C": 17.8, "log10_rate_constant_per_second": {"r²SCAN+rVV10": [3.9, 6.5, 8.3], "rev-vdW-DF2": [7.0, 9.1, 10.5], "optB88-vdW": [6.5, 8.7, 10.2], "spread": [3.1, 2.6, 2.2]}}}, "fastest_reaction_by_r²SCAN+rVV10_at_250_C": {"equation": "aniline → C₆H₆N* + H*, by C–H scission", "doubts": ["Some of these results are doubtful; see the notes after them."], "sort": "scission of one of its C–H bonds", "lengths_at_its_top_Å": {"C–H, parting": 1.54}, "bader_charge_of_the_gas's_atoms_at_its_end_e": -1.18, "reaction_energy_eV": {"r²SCAN+rVV10": -0.99, "rev-vdW-DF2": -0.67, "optB88-vdW": -0.65, "spread": "0.34 eV (34%)"}, "vibrations": "calculated", "log10_prefactor_per_second_at_250_C": 12.2, "notes_on_the_results": {"doubts": ["By r²SCAN+rVV10 at 250 °C its H could return within a second, so its rate holds only if that H is carried off.", "Its reaction energy is that of a lower form of the product, to which no way was calculated."]}}, "other_reactions": [{"equation": "aniline → NHPh* + H*, by N–H scission", "doubts": ["Some of these results are doubtful; see the notes after them."], "r²SCAN+rVV10": {"reaction_energy_eV": -1.79}, "notes_on_the_results": {"doubts": ["Its reaction energy is that of a lower form of the product, to which no way was calculated."]}}]}, "HfO₂": {"cell": "1.19 nm², 105 atoms before the gas, 1×1 k-points and 540 eV", "whole_molecule": {"held_by": "1 bond between its N and the face's Hf and 1 hydrogen bond between its H and the face's O", "shortest_distances_Å": {"its N to the face's Hf": 2.45, "its H to the face's O": 1.93}, "bader_charge_of_the_bound_molecule_e": 0.05, "binding_energy_eV": {"rev-vdW-DF2": -1.18, "optB88-vdW": -1.42, "HSE06-D3(BJ)": -1.54}, "vibrations": "calculated", "desorption": {"log10_prefactor_per_second_at_250_C": 18.3, "log10_rate_constant_per_second": {"r²SCAN+rVV10": [3.1, 6.0, 8.0], "rev-vdW-DF2": [5.7, 8.1, 9.7], "optB88-vdW": [2.8, 5.8, 7.8], "HSE06-D3(BJ)": [4.7, 6.9], "ωB97M-V": [1.9, 5.1, 7.2]}}}, "fastest_reaction_by_r²SCAN+rVV10_at_250_C": {"equation": "OH* + aniline → NHPh* + H₂O", "sort": "condensation of its N–H with the face's O–H group", "lengths_at_its_top_Å": {"N–H, parting": 1.44, "H–O, forming": 1.11, "Hf–N, forming": 2.28}, "reaction_energy_with_the_by_product_in_the_gas_eV": {"r²SCAN+rVV10": 0.28, "rev-vdW-DF2": 0.39, "optB88-vdW": 0.29, "HSE06-D3(BJ)": 0.1, "ωB97M-V": 0.25, "spread": "0.29 eV (104%)"}, "desorption_barrier_of_the_by_product_eV": {"r²SCAN+rVV10": 0.63, "rev-vdW-DF2": 0.58, "optB88-vdW": 0.65, "HSE06-D3(BJ)": 0.58, "ωB97M-V": 0.6, "spread": "0.07 eV (11%)"}, "vibrations": "calculated", "log10_prefactor_per_second_at_250_C": 13.2}, "other_reactions": [{"equation": "aniline → aniline*, which only swaps a proton with the face", "doubts": ["Some of these results are doubtful; see the notes after them."], "r²SCAN+rVV10": {"reaction_energy_eV": -1.37}, "notes_on_the_results": {"doubts": ["At 250 °C its product mostly falls back.", "Its saddle is very loose, or another motion's.", "Bonds other than its own changed too, and the energies include that.", "Its product is the whole molecule again, so its energy is no scission's, and its rate is only that of the swap."]}}]}}, "inhibitor_layers": {"CoSi₂(111)": {"form": "a layer of C₆H₆N and H from aniline, held by N–Si bonds (aniline → C₆H₆N* + H*)", "molecules_in_the_cell": 4, "molecules_per_nm2": 3.6, "height_Å": 5.8, "bonds_to_the_face": {"N–Co": {"for_each_molecule": 0.8, "mean_Å": 2.12}, "N–Si": {"for_each_molecule": 1.0, "mean_Å": 1.79}}, "share_of_the_face_hidden_from_above": 0.94, "widest_opening_with_one_missing_Å": 2.7, "energy_of_adding_the_first_eV": {"r²SCAN+rVV10": -1.84, "rev-vdW-DF2": -1.45, "optB88-vdW": -1.46, "spread": "0.39 eV (21%)"}}, "HfO₂": {"form": "a layer of C₆H₆N from aniline, held by N–Hf bonds, in place of some of the face's OH (aniline + OH* → C₆H₆N* + H₂O)", "molecules_in_the_cell": 5, "molecules_per_nm2": 4.2, "height_Å": 4.2, "bonds_to_the_face": {"N–Hf": {"for_each_molecule": 1.6, "mean_Å": 2.26}}, "share_of_the_face_hidden_from_above": 0.95, "widest_opening_from_above_Å": 1.2, "widest_opening_with_one_missing_Å": 2.3, "face's_protons_left_in_the_cell": {"O–H": 3}, "energy_of_adding_the_first_eV": {"r²SCAN+rVV10": 0.23, "rev-vdW-DF2": 0.34, "optB88-vdW": 0.24, "HSE06-D3(BJ)": 0.04, "ωB97M-V": 0.19, "spread": "0.30 eV (130%)"}, "loss_by_heat": {"equation": "C₆H₆N* + H* → aniline", "doubts": ["Some of these results are doubtful; see the notes after them."], "reaction_energy_with_the_by_product_in_the_gas_eV": {"r²SCAN+rVV10": 1.11, "rev-vdW-DF2": 0.84, "optB88-vdW": 1.06, "HSE06-D3(BJ)": 1.26, "ωB97M-V": 1.13, "spread": "0.42 eV (38%)"}, "vibrations": "calculated and estimated", "log10_rate_per_molecule_per_second": {"r²SCAN+rVV10": [4.8, 6.9], "rev-vdW-DF2": [6.7, 8.0], "optB88-vdW": [0.9, 4.2, 6.4], "HSE06-D3(BJ)": [0.2, 3.6, 5.9], "ωB97M-V": [0.3, 3.7, 6.0]}, "notes_on_the_results": {"doubts": ["A stretch of its way has no located saddle, and a higher one may lie there.", "Its top has no imaginary vibration among the atoms that were moved, so it's very flat, or needs more of the face to move.", "The layer is crowded, in that its weakest molecule gains 0.5 eV less than a lone one in r²SCAN+rVV10. Any one molecule's loss can relieve that, so a fast loss may only thin the layer."]}}, "loss_by_H₂O": {"equation": "C₆H₆N* + H₂O → aniline + OH*", "doubts": ["Some of these results are doubtful; see the notes after them."], "reaction_energy_with_the_by_product_in_the_gas_eV": {"r²SCAN+rVV10": -0.2, "rev-vdW-DF2": -0.23, "optB88-vdW": -0.03, "HSE06-D3(BJ)": 0.04, "ωB97M-V": -0.04, "spread": "0.27 eV (135%)"}, "vibrations": "calculated", "log10_rate_per_molecule_per_second": {"r²SCAN+rVV10": [4.2, 4.4, 4.0], "rev-vdW-DF2": [3.8, 3.4, 3.1], "optB88-vdW": [4.4, 4.0, 3.7], "HSE06-D3(BJ)": [3.1, 2.9, 2.7], "ωB97M-V": [3.3, 3.4, 3.1]}, "notes_on_the_results": {"doubts": ["A stretch of its way has no located saddle, and a higher one may lie there.", "One of its bonds parts where no saddle was located, so its saddle is that of another stage.", "The layer is crowded, in that its weakest molecule gains 0.5 eV less than a lone one in r²SCAN+rVV10. Any one molecule's loss can relieve that, so a fast loss may only thin the layer."]}}, "notes_on_the_results": {"doubts": ["At 200 °C, with the inhibitor at 100 Pa and what it gives off at 0.1 Pa, this layer's free energy is about 1.2 eV a cell above that of the clean face, by r²SCAN+rVV10 and a lone molecule's thermal terms. So it would fill only with more of the inhibitor, or less of that gas."]}}}, "precursor_on_a_full_layer": {"CoSi₂(111)": {"cell": "1.10 nm², with 137 atoms in the slab and its layer, 3×3 k-points and a cutoff of 510 eV", "whole_molecule": {"held_by": "no bond or hydrogen bond, going by distances", "shortest_distances_Å": {"its Hf to an inhibitor's C": 3.8}, "height_of_its_Hf_above_the_undisturbed_layer's_highest_heavy_atom_Å": 2.6, "bader_charge_of_the_bound_molecule_e": 0.01, "binding_energy_eV": {"r²SCAN+rVV10": -0.76, "rev-vdW-DF2": -0.65, "optB88-vdW": -1.01, "spread": "0.36 eV (47%)"}, "vibrations": "estimated", "desorption": {"log10_prefactor_per_second_at_250_C": 19.1, "log10_rate_constant_per_second": {"r²SCAN+rVV10": [11.3, 12.8, "at once"], "rev-vdW-DF2": [12.7, "at once", "at once"], "optB88-vdW": [8.4, 10.5, 11.9], "spread": [null, null]}}}}}, "precursor_on_a_layer_with_one_molecule_missing": {"CoSi₂(111)": {"cell": "1.10 nm², with 123 atoms in the slab and its layer, 3×3 k-points and a cutoff of 510 eV", "whole_molecule": {"held_by": "no bond or hydrogen bond, going by distances", "shortest_distances_Å": {"its H to an inhibitor's H": 1.85}, "bader_charge_of_the_bound_molecule_e": -0.01, "binding_energy_eV": {"r²SCAN+rVV10": -0.96, "rev-vdW-DF2": -0.82, "optB88-vdW": -1.21, "spread": "0.39 eV (41%)"}, "vibrations": "estimated", "desorption": {"log10_prefactor_per_second_at_250_C": 19.1, "log10_rate_constant_per_second": {"r²SCAN+rVV10": [9.0, 10.9, 12.2], "rev-vdW-DF2": [10.7, 12.3, "at once"], "optB88-vdW": [6.0, 10.2]}}}, "fastest_reaction_by_r²SCAN+rVV10_at_250_C": {"equation": "[C₆H₅N]H* + Hf(NMe₂)₄ → [C₆H₅N]Hf(NMe₂)₃* + HNMe₂, where the inhibitor's group is in square brackets", "doubts": ["Some of these results are doubtful; see the notes after them."], "sort": "an attack at the inhibitor's own N–H", "lengths_at_its_top_Å": {"N–H, parting": 1.26, "H–N, forming": 1.38, "Hf–N, forming": 3.84}, "vibrations": "estimated", "log10_prefactor_per_second_at_250_C": 10.2, "notes_on_the_results": {"doubts": ["In DFT its products didn't keep the equation's bonds while they lay together on the surface, so only their energy apart is given.", "Other bonds changed too, or an inhibitor was pushed up, and the energies include that."]}}, "other_reactions": [{"equation": "Hf(NMe₂)₄ → C₈H₂₃HfN₄* + H*, by C–H scission", "doubts": ["Some of these results are doubtful; see the notes after them."], "notes_on_the_results": {"doubts": ["Its saddle wasn't followed down to the reactants and the products."]}}]}}, "comparison": {"about": "These are calculated steps on ideal slabs, and no forecast of whether or where a film grows, even where the methods agree. A rule that we built on such steps called 22 of 50 published cases of selective deposition rightly (44%), where always saying “no selectivity” gets 25. What follows comes from the same states as the rates above. The precursor's uptake is how often an empty site gains it for at least a second. Where the bound molecule stays that long, every collision is assumed to count, less any that a calculated saddle before that state turns back. Otherwise it's the collisions times the chance of its likeliest reaction that leaves its central atom there. It has a range where a product can fall back or carry that atom off, or where the whole molecule, if it ignored its neighbours, would fill most sites but leaves within a second, as the further step that uses that state up takes a second or no time. Where r²SCAN+rVV10 has a by-product leave within that second, its calculated exit is the further step, and gives no range. By our own criterion the inhibitor stays where a lone molecule takes the layer's form within 100 s at 100 Pa, and then can't return to the gas within a second. A form that loses an H to a metal, or an acidic one to a bare metallic nitride's N or a metal's adsorbed O (whose hop to the metal is assumed), stays instead unless it's over 0.2 eV uphill in free energy, with that H adsorbed or gone as H₂ at 0.1 Pa, and always where we lack the H's energy. The layer is then taken to be complete, unless heat removes one of its molecules, or takes one over the top of a scission on a metal (other than a β hydrogen's), within a second, which may only thin it, and the precursor then has no rate. Nor has it where a form that wouldn't last crosses such a top, or loses one of two fragments other than H, sooner than it returns to the gas. Otherwise, where no form stays the surface is taken to be clean, though a few molecules may still break there, and where only another form does, whose layer wasn't calculated, the precursor has no rate. A layer is full by our own cut-off on what a further molecule gains, and a missing molecule's site is as it was before the inhibitor came. Further bonds, cross-links and reactions of a molecule's leftover ligands are left out, and only a few sorts of loss were searched. A form that has given off a by-product is assumed not to return, though on a hydroxylated oxide it might, by taking a neighbouring OH's proton.", "the_inhibitor's_fate": {"CoSi₂(111)": {"note": "These leave out its decomposition, which has no calculated rate.", "r²SCAN+rVV10": ["stays unless it decomposes", "stays unless it decomposes", "stays but may not fill its layer"], "rev-vdW-DF2": ["stays unless it decomposes", "stays but may not fill its layer", "stays but may not fill its layer"], "optB88-vdW": ["stays unless it decomposes", "stays unless it decomposes", "stays but may not fill its layer"]}, "HfO₂": {"r²SCAN+rVV10": ["thins or decomposes", "thins or decomposes", "thins or decomposes"], "rev-vdW-DF2": ["thins or decomposes", "thins or decomposes", "thins or decomposes"], "optB88-vdW": ["thins or decomposes", "thins or decomposes", "thins or decomposes"], "HSE06-D3(BJ)": ["thins or decomposes", "thins or decomposes", "thins or decomposes"], "ωB97M-V": ["reacts too slowly to stay", "thins or decomposes", "thins or decomposes"]}}, "log10_of_the_precursor's_uptake_on_CoSi₂(111)_over_that_on_HfO₂": {"without the inhibitor": {"r²SCAN+rVV10": [0.0, 0.0, 0.0], "rev-vdW-DF2": [0.0, 0.0, 0.2], "optB88-vdW": [0.0, 0.0, 0.0], "spread": [0.0, 0.0, 0.2]}}, "at_250_C": {"the inhibitor": "By r²SCAN+rVV10, on CoSi₂(111) the inhibitor stays unless it decomposes, and on HfO₂ it thins or decomposes. On CoSi₂(111) the layer's form lasts only if the H that it loses is carried off. On CoSi₂(111) no rate is given for the layer's loss by heat or H₂O. On HfO₂ heat removes a better-held molecule of the layer in very roughly 10^-5 s (C₆H₆N* + H* → aniline, +1.1 eV). What that leaves can differ from the calculated gap. On HfO₂ H₂O removes a better-held molecule of the layer in very roughly 10^-4 s (C₆H₆N* + H₂O → aniline + OH*, -0.2 eV). What that leaves can differ from the calculated gap.", "without the inhibitor": "By r²SCAN+rVV10, on CoSi₂(111) the precursor binds by 3.9 eV and stays, and is assumed to be taken up at every collision, which is an upper limit, as any barrier on its way in is left out. On HfO₂ the precursor is taken up by reacting (O–H* + Hf(NMe₂)₄ → O–Hf(NMe₂)₃* + HNMe₂), at about 10^4 s⁻¹. Its calculated uptake is within tenfold on the two by all 3 methods. It's over 1 s⁻¹ on both by all 3 methods."}}}